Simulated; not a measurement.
{"film": "amorphous In–Ga oxide (In:Ga = 2:1)", "defect": "an oxygen vacancy", "series": "Oxygen vacancies in amorphous In–Ga oxide (In:Ga = 2:1), from site to site", "method": "Plane-wave PAW DFT in our DFT code, at the one k-point (¼, ¼, ¼) and at the film's own fixed lattice. r²SCAN found the structures, with the middle of a smooth cutoff at 330 eV in the searches and then at 540 eV. HSE06, DD-PBE0 and HISS are single points at those structures, at 510 eV. DD-PBE0 has 1/ε∞ = 0.259 of exact exchange, by the film's calculated ε∞, and HISS is a double range-separated hybrid. An even number of electrons was relaxed without spin, and then tested for a lower magnetic state in r²SCAN, but in the hybrids only at saddles with a narrow gap. \"HSE06, relaxed\" is no single point, but has each structure converged again in HSE06. At each charge DFT relaxed starting structures about the site, and for a full shell that stayed there a learned potential proposed more. The lowest form at the site was taken, which needn't be the lowest in the cell. Where hops were searched, it then settled, step by step, into any lower minimum that it reaches with its electrons kept, either over less than 0.2 eV or, if that minimum is no hop away, by a way no higher than its lowest hop. Values are for the settled form unless they say otherwise. A vacancy lies at that O site of the perfect film which is left over when all O are matched to those by the least movement, so it can move while trapped electrons stay on some of the same metals. An ionised one often settles at another site, and its main level then includes that move. Annealing, which wasn't done, would let an ionised one find lower sites and the glass close up further about it, and so raise its levels. A formation energy has the Fermi level at the conduction edge, counts O from ½O₂ and H from ½H₂ at rest, and has Kumagai and Oba's correction for a charge's images. A level (q/q′) is the Fermi level at which those charges tie. Levels are counted from the same method's conduction edge in the perfect cell, with its atoms at rest, so a negative one is in the gap and a positive one in the band. That edge is at Γ, from a 2×2×2 mesh. Electrons that spread over more than a quarter of the atoms are the band's, and give no value. Atoms' shares and charges, lengths and harmonic wavenumbers are r²SCAN's. A free energy adds the ideal gas and three modes for each atom that comes or goes, and no other change in the film's vibrations or edges. To see whether the glass itself had relaxed, each full shell's form was undone, with any missing O put back in the best of up to 25 holes. A form one hop away wasn't, and may include such a gain. It's the end of one of the lowest few hops, and others may end lower. In, Ga and Zn count as bonded to O within 2.65, 2.35 and 2.5 Å, and to H within 2.45, 2.2 and 2.25. A bond to O is broken or made if it passes that by 0.15 Å on both sides. Coordinates are in Å from the O, the vacant site, the H or the middle of two H.", "film's_making": "The film is modelled by 8 cubic, periodic and stoichiometric cells of 180 atoms, with no surface and no hydrogen of their own. A learned potential cooled each from a melt, at 10 K/ps from 1,900 to 700 K, at no pressure. r²SCAN relaxed the cells to zero pressure, though a cube keeps a shear stress of about 1 GPa, and aged them: it put a vacancy (neutral, and +2) or a proton at each O, or a hydride beside each metal atom, relaxed, undid that and relaxed again, and kept any form that was over 0.04 eV lower with no O–O or metal–metal bond. A wider search can still find lower ones. A sputtered or ALD film isn't made so, and its structure may differ.", "known_errors": "At 34 sites r²SCAN's search was repeated with twice the effort and another seed. Of their 60 forms, 49 kept their energy within 0.05 eV. Seven came out lower, by up to 0.4 eV (about 30% of r²SCAN's gap), and four higher, by up to 0.75. Forms in five compositions were relaxed again in cells eight times as large, in r²SCAN at the lower cutoff and with no new search. Some bare vacancies then gave their electrons to the band, and fell by 0.4 to 1.5 eV (30% of r²SCAN's gap or more), so the small cell can hold forms that a film wouldn't. They were all three neutral ones whose filled level lay within 0.3 eV of the conduction edge, three of 13 from there to 0.7, and seven of nine at +1 within 0.6, but none of 13 deeper forms. With electrons kept at the defect, 39 levels moved by 0.05 eV (root mean square; 4% of that gap), and 81 formation energies by 0.06, but 20 others, in which more than five atoms move over 0.5 Å, by 0.18 (15%). At the same structures, 16 r²SCAN levels differed in VASP by 0.04 eV, and 40 formation energies by 0.07 (root mean squares; 3 and 5% of the gap). From each method's conduction edge, 29 levels lay on average 0.57 eV higher in r²SCAN than in the RPA with G₀W₀'s edge, and 0.40 higher in HSE06 (19 and 14% of G₀W₀'s gap). DD-PBE0's and HISS's differed from the RPA's by 2 and 5% of it (root mean squares), though their gaps are 17% wider. Where the ionised vacancy barely stays at its site, how far it settles depends on the search. ", "lab_check": "We found no measured thermodynamic level or formation energy of this defect in an amorphous film, so those and their trends with composition are unchecked. In crystalline ZnO, each method makes the vacancy deep, with no stable +1 charge, as is observed. Its filled level's depth there was 32% (1.0 eV) less than its absorption peak's energy in HSE06, which misses our bar of 0.8 eV, and 9 to 11% less in DD-PBE0 and HISS. With no bar set, 53 neutral vacancies' filled levels in amorphous InGaZnO₄ were compared with the mean optical depths of states in two sorts of transistor, which were put down to vacancies only by comparison with DFT. On average HSE06's were 17 and 31% too shallow, DD-PBE0's 36 and 13% too deep, and HISS's within 15%. HSE06's gap of amorphous InGaZnO₄ is 21% under measured ones, and DD-PBE0's and HISS's are 8 to 9% over.", "cell": {"atoms": "In48 Ga24 O108", "side_Å": 13.19, "film's_density_g/cm³": 6.44}, "site": "cell 3, site 110 (In3Ga), an O that was chosen at random, apart from its cell's others", "that_O_in_the_perfect_film": {"its_metals_(and_how_many_O_each_has)": "Ga at 1.84 Å (5 O), In at 2.11 Å (5 O), In at 2.26 Å (6 O), In at 2.26 Å (7 O)", "Bader_charge_e": -1.32, "electron's_potential_energy_over_the_mean_at_O_eV": 0.06, "atoms_within_3.5_Å_xyz": "O 0.00 0.00 0.00; Ga 0.95 1.30 -0.89; In -1.36 -1.51 -0.59; In -1.46 1.37 1.04; In 1.58 -0.51 1.54; O -0.09 2.65 -0.05; O -2.67 -0.17 0.29; O -0.34 0.50 2.62; O 1.80 -2.01 -0.08; O 2.41 1.36 0.47; O -0.20 -1.47 -2.49; O 2.21 0.48 -2.06; O -0.89 -2.78 1.00; O -0.12 1.92 -2.51; In 1.94 -1.68 -2.14"}, "cell's_gap_eV": {"r²SCAN": 1.37, "HSE06": 2.39, "DD-PBE0": 3.17, "HISS": 3.37, "HSE06, relaxed": 2.44}, "calculated_static_permittivity_in_the_correction": 14.8, "charges": [{"charge": "+2", "starting_structures": "26, of which 2 went to another place or bonding", "has_settled_at_another_O_site": {"its_metals_(and_how_many_O_each_has)": "In at 2.13 Å (5 O), In at 2.15 Å (6 O), In at 2.15 Å (6 O), In at 2.32 Å (7 O)", "Bader_charge_e": -1.26, "electron's_potential_energy_over_the_mean_at_O_eV": 0.23}, "from_the_chosen_site_Å": 4.33, "film's_change": {"furthest_move": "O by 2.68 Å", "move_over_0.5_Å": "8 O, 2 Ga and 1 In", "bonds_broken": "5 In–O and 3 Ga–O", "bonds_made": "6 In–O and 5 Ga–O"}, "atoms_within_3.5_Å_xyz": "O -1.36 -0.16 -1.59; O 1.25 1.10 -1.34; In 0.64 -1.12 -1.74; In 1.60 1.48 0.70; In -0.94 -1.17 1.82; O 0.64 0.31 2.30; O 1.45 -1.97 0.04; In -1.98 1.46 -0.26; O -0.54 2.38 1.12; O -2.41 0.20 1.39; O -2.07 -2.58 0.47", "formation_energy_eV": {"r²SCAN": 1.61, "HSE06": 1.74, "DD-PBE0": 2.44, "HISS": 2.84, "HSE06, relaxed": 1.81}, "of_which_the_images'_correction_in_r²SCAN_eV": 0.29, "a_lower_form_one_hop_away": {"hop": "the vacancy moves", "barrier_in_r²SCAN_eV": 0.57, "formation_energy_eV": {"r²SCAN": 1.57, "HSE06": 1.56, "DD-PBE0": 2.25, "HISS": 2.5}}, "formation_energy_at_the_chosen_site,_before_it_settles_eV": {"r²SCAN": 2.08, "HSE06": 2.09, "DD-PBE0": 2.78, "HISS": 3.07, "HSE06, relaxed": 2.11}}, {"charge": "+1", "starting_structures": "3, of which 3 gave electrons to the conduction band", "no_form": "r²SCAN found none here, and the hybrids weren't tried."}, {"charge": "0", "starting_structures": "74, of which 61 gave electrons to the conduction band and 8 went to another place or bonding", "no_form": "Its lowest form was no true minimum, and gives its electrons to the conduction band."}], "level_(+2/0)_from_the_conduction_edge_eV": "None is given: in r²SCAN the lowest form that held further electrons lost them when relaxed further, so there it's probably a shallow donor.", "notes": ["At charge +2, it settled further once its search was pooled with another in this cell."], "note_on_the_runs": "A run of rough relaxations has up to four, with the time of all and the steps of the longest.", "run_times": ["rough r²SCAN relaxations of a search, in our DFT code, 7 runs (179 to 180 atoms): 47 to 454 s each on 8 vCPUs (AMD EPYC).", "relaxations with a learned potential, and not DFT, 2 runs (179 atoms): 5 to 7 s each on one shared H100.", "rough r²SCAN relaxations of a search, in our DFT code, 52 runs (179 to 180 atoms): 90 to 3,659 s each on 4 vCPUs (AMD EPYC, AMD EPYC 9755, Intel Xeon).", "r²SCAN relaxation and single point, in our DFT code, 5 runs (179 to 180 atoms): 193 to 678 s each on 8 vCPUs (AMD EPYC, AMD EPYC 9755).", "single points in HSE06, DD-PBE0, HISS, with the search for lower states, in our DFT code, 3 runs (179 atoms): 41 to 50 s each on one H100.", "HSE06 relaxation and single point, in our DFT code, 3 runs (179 atoms): 23 to 41 s each on one H100.", "the molecule O₂ in each method, in our DFT code (2 atoms): 82 s on one H200.", "r²SCAN force constants by finite differences, in our DFT code (180 atoms): 387 s on 8 vCPUs (Intel Xeon).", "single points in HSE06, DD-PBE0, HISS, with the search for lower states, in our DFT code (180 atoms): 2,782 s on 16 vCPUs (Intel Xeon).", "HSE06 relaxation and single point, in our DFT code (180 atoms): 962 s on 16 vCPUs (Intel Xeon).", "single points in r²SCAN, HSE06, DD-PBE0, HISS, with the search for lower states, in our DFT code (180 atoms): 8,134 s on 32 vCPUs (Intel Xeon).", "single points in HSE06, with the search for lower states, in our DFT code (180 atoms): 44 s on one H100."]}